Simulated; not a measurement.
{"material": "amorphous SiO₂/largely crystalline HfO₂ with an oxide layer of 50% Li and 50% Sc", "family": "dipole layers between amorphous silica and largely crystalline hafnia", "design": {"dopant": "Sc", "codopant": "Li", "share": 50}, "added_cations_1e14_per_cm2": {"Li": 3.63, "Sc": 3.63}, "method": "Learned potentials made this structure. NEP89 quenched the two films, and PET-MAD relaxed them, and then, with every mass set to 25 u, melted the middle of the stack at 5000 K, held it at 3200 K for 4.5 ps, cooled it to 1400 K in 9 ps and then to 100 K, and relaxed it. r²SCAN at 500 eV (PAW, Γ point, dipole correction) then relaxed it for up to 12 steps, towards 0.12 eV/Å. Atoms tagged 0 stayed where the potentials put them, and those tagged 2 moved as one body. The undoped stacks' and crystalline oxides' values were calculated beforehand in the DFT code, with the same PAW files. A threshold shift is the vacuum step of a blank, which is the same stack with a layer of HfO₂, less this stack's.", "check_against_measurements": "This method missed its check: for six elements, differences between mean shifts were 0.32 V off, where 0.25 was allowed and predicting no change gives 0.44. That supports a large change's direction, and not its size. The other quantities are unchecked. No measured shift was compared for Li. Measured with Sc alone, in other stacks: −0.05 V for a whole film of its oxide, with fixed charge taken out (Adachi et al., ECS Transactions 11(4), 157, 2007).", "limits": "There is no silicon channel, gate metal or fixed charge, and the layer was put at the interface by hand. The potentials have no explicit long-range electrostatics. PET-MAD's energies favour large dipoles more than r²SCAN's do, so it probably exaggerates differences between layers. The slab's free faces can set its gap. The melt's height is fixed by an assumed volume for each oxide, which the added thickness mostly repeats.", "note": "This is one small glass. Its step scatters from glass to glass by 0.6 to 1.2 V, depending on the layer, so only the mean of many is a prediction. A state's shares are as the DFT code divides it among the atoms, and another division would give other shares.", "zero_of_the_shifts": "The blank only adds HfO₂ to HfO₂, which should shift nothing, yet its vacuum step lies 0.26 ± 0.05 V from that of the stack with no layer, for an unknown cause. So the zero of these shifts is unsure by about that much, and those from the blank were mostly more negative than the measured ones.", "threshold_shift_of_all_cells_V": {"mean": -0.654, "standard_error": 0.082, "cells": 128, "mean_from_the_stack_with_no_layer": -0.389}, "r2SCAN": {"vacuum_step_hafnia_less_silica_eV": 0.773, "slab_gap_eV": 1.525, "highest_filled_state_shares": {"Si": 0.0, "O": 0.95, "Hf": 0.05, "Li": 0.0, "Sc": 0.0}, "lowest_empty_state_shares": {"Si": 0.58, "O": 0.42, "Hf": 0.0, "Li": 0.0, "Sc": 0.0}, "threshold_shift_V": -2.389, "largest_force_left_eV_per_angstrom": 0.11, "dopants": {"Li": {"effective_coordination_number": 3.03, "oxygen_bond_angstrom": 2.005, "share_of_its_oxygens_on_Si": 0.4, "share_of_its_oxygens_on_Hf": 0.73}, "Sc": {"effective_coordination_number": 4.29, "oxygen_bond_angstrom": 2.03, "share_of_its_oxygens_on_Si": 0.4, "share_of_its_oxygens_on_Hf": 0.67}}, "Si_O_Si_bridges": 43, "oxygens_on_one_Si": 9, "O_O_bonds": 0}, "structure_from_the_learned_potentials": {"cell_angstrom": [10.5, 10.5, 28.0], "elements": "Si O Si O O O O O O Si O O O O Si Si O Si O Si O O O O Si O Si Si O O Si O O Si Si Si O O O Si O Si O O O Si Si Si Si O O O O O O O O O O O Si Si O O Si O O Si O O O O Hf O O O O O O O O O O O Hf Hf Hf O Hf O O O O O Hf Hf O O Hf O Hf O O O Hf O O O O Hf Hf O O Hf O O O O Hf Hf O O Hf Hf O O Hf O O Hf O O O Hf Hf O O O Hf O Hf O Hf O Li O O Li Li O Sc Li O Sc O Sc O Sc O O", "tags": "1110101011001010111000011000011000001001101011011110011011100010000111001111212221121112122211122121222212112221222121112112111221111221122122221111111111111111", "positions_angstrom": [[4.421, 4.976, 12.728], [1.871, 2.356, 10.668], [2.187, 8.869, 11.446], [9.895, 1.526, 6.227], [3.638, 1.361, 12.443], [2.95, 8.216, 5.505], [3.221, 4.066, 12.048], [3.954, 6.67, 8.929], [7.169, 4.382, 16.316], [9.077, 2.314, 13.066], [7.539, 0.433, 5.458], [5.524, 9.154, 5.43], [1.416, 7.418, 11.676], [8.316, 4.594, 7.87], [7.674, 10.494, 11.67], [4.426, 3.384, 8.752], [3.282, 8.967, 12.583], [7.184, 4.827, 9.035], [9.795, 5.818, 10.998], [0.412, 2.685, 6.77], [1.203, 8.597, 7.416], [1.874, 0.763, 8.394], [1.94, 2.366, 6.353], [6.83, 6.335, 9.484], [6.116, 7.05, 10.791], [10.326, 4.081, 6.205], [7.068, 9.426, 5.9], [8.041, 10.284, 8.499], [0.317, 2.795, 8.398], [5.338, 8.337, 10.156], [10.469, 10.208, 12.818], [9.375, 7.399, 7.45], [2.1, 6.208, 6.999], [9.219, 7.242, 5.833], [4.06, 9.236, 6.159], [2.875, 1.327, 7.204], [7.929, 1.602, 12.094], [3.12, 4.274, 8.424], [8.546, 5.795, 5.508], [8.744, 4.796, 11.677], [6.232, 10.147, 12.177], [1.636, 7.568, 6.226], [7.178, 7.65, 11.794], [5.764, 4.244, 8.399], [7.716, 4.162, 10.459], [3.362, 2.566, 11.484], [8.265, 1.59, 6.335], [4.088, 8.274, 9.174], [0.5, 6.74, 10.524], [4.502, 2.782, 10.277], [7.746, 10.31, 10.052], [0.289, 7.352, 5.3], [3.415, 0.221, 6.16], [7.924, 5.335, 12.911], [2.795, 8.916, 9.924], [9.588, 9.929, 8.164], [5.117, 5.992, 11.618], [9.641, 3.516, 12.142], [8.998, 9.78, 12.308], [7.849, 1.303, 7.914], [10.303, 8.498, 8.213], [2.657, 5.803, 8.474], [1.441, 5.873, 9.525], [7.112, 9.356, 7.532], [8.732, 4.411, 6.326], [4.313, 8.902, 7.71], [8.168, 8.371, 5.298], [1.307, 1.951, 9.294], [1.036, 10.053, 11.572], [10.416, 8.022, 9.727], [4.19, 2.051, 7.85], [7.878, 3.098, 5.834], [4.737, 8.364, 16.365], [5.831, 1.137, 14.394], [9.552, 6.147, 16.385], [9.404, 8.316, 17.812], [0.887, 4.269, 22.701], [1.011, 9.748, 16.816], [4.388, 4.269, 22.701], [0.888, 9.518, 22.701], [9.64, 1.86, 20.692], [5.931, 9.827, 17.284], [5.374, 3.193, 18.295], [7.888, 9.517, 22.7], [9.638, 0.089, 17.728], [6.198, 3.004, 15.041], [6.25, 5.238, 17.926], [4.389, 9.518, 22.701], [2.843, 6.575, 18.411], [6.139, 9.835, 20.881], [6.136, 1.862, 20.692], [9.639, 9.835, 20.88], [8.39, 2.803, 14.453], [8.802, 7.838, 14.305], [2.267, 5.42, 15.356], [2.637, 8.367, 22.272], [4.385, 7.078, 22.639], [2.406, 4.698, 17.382], [9.639, 3.118, 22.274], [3.517, 6.724, 16.461], [4.389, 5.703, 21.171], [7.89, 4.268, 22.702], [7.891, 7.076, 22.642], [4.39, 1.828, 22.648], [9.608, 6.323, 18.38], [2.638, 4.587, 20.883], [7.758, 5.799, 19.039], [0.635, 9.505, 14.118], [9.639, 4.582, 20.879], [6.139, 3.118, 22.274], [9.639, 8.367, 22.272], [7.964, 0.44, 18.96], [0.888, 7.076, 22.645], [4.39, 0.456, 21.176], [2.632, 7.113, 20.687], [4.457, 5.64, 19.007], [0.889, 1.827, 22.647], [3.351, 8.565, 18.143], [9.51, 3.844, 16.202], [10.042, 8.086, 15.728], [2.64, 1.865, 20.693], [6.803, 1.701, 16.628], [2.519, 10.356, 18.372], [2.638, 3.12, 22.276], [0.758, 0.354, 19.091], [0.98, 6.193, 19.034], [3.548, 3.105, 17.481], [6.14, 4.585, 20.883], [6.139, 7.111, 20.689], [6.164, 1.207, 18.427], [4.318, 3.5, 15.759], [2.634, 1.375, 16.986], [3.412, 9.683, 15.242], [7.89, 0.453, 21.174], [0.888, 5.705, 21.171], [9.862, 1.927, 17.028], [6.102, 7.062, 17.174], [7.888, 1.826, 22.643], [0.89, 0.455, 21.174], [1.238, 7.059, 15.164], [7.891, 5.702, 21.172], [9.642, 7.11, 20.689], [6.138, 8.368, 22.271], [2.64, 9.839, 20.884], [2.315, 8.213, 14.087], [10.336, 1.286, 13.286], [5.897, 8.694, 14.713], [6.454, 2.965, 11.667], [9.982, 2.787, 19.036], [8.866, 10.004, 15.95], [7.241, 7.106, 13.641], [7.052, 8.376, 18.29], [5.565, 3.915, 13.241], [1.799, 0.263, 15.369], [9.723, 4.29, 18.079], [4.686, 10.262, 13.347], [0.743, 4.09, 15.262], [6.955, 10.397, 15.58], [4.289, 0.656, 19.011], [3.649, 5.766, 13.893]]}, "structure_after_r2SCAN": {"cell_angstrom": [10.5, 10.5, 28.0], "elements": "Si O Si O O O O O O Si O O O O Si Si O Si O Si O O O O Si O Si Si O O Si O O Si Si Si O O O Si O Si O O O Si Si Si Si O O O O O O O O O O O Si Si O O Si O O Si O O O O Hf O O O O O O O O O O O Hf Hf Hf O Hf O O O O O Hf Hf O O Hf O Hf O O O Hf O O O O Hf Hf O O Hf O O O O Hf Hf O O Hf Hf O O Hf O O Hf O O O Hf Hf O O O Hf O Hf O Hf O Li O O Li Li O Sc Li O Sc O Sc O Sc O O", "tags": "1110101011001010111000011000011000001001101011011110011011100010000111001111212221121112122211122121222212112221222121112112111221111221122122221111111111111111", "positions_angstrom": [[4.566, 4.999, 12.613], [1.92, 2.395, 10.634], [2.27, 8.905, 11.413], [9.895, 1.526, 6.227], [3.638, 1.441, 12.49], [2.95, 8.216, 5.505], [3.284, 4.145, 11.991], [3.954, 6.67, 8.929], [7.46, 4.494, 16.144], [9.219, 2.394, 12.914], [7.539, 0.433, 5.458], [5.524, 9.154, 5.43], [1.483, 7.468, 11.654], [8.316, 4.594, 7.87], [7.788, 10.537, 11.647], [4.426, 3.384, 8.752], [3.394, 9.042, 12.512], [7.177, 4.87, 9.015], [9.78, 5.949, 10.999], [0.412, 2.685, 6.77], [1.203, 8.597, 7.416], [1.874, 0.763, 8.394], [1.94, 2.366, 6.353], [6.865, 6.41, 9.345], [6.206, 7.091, 10.706], [10.326, 4.081, 6.205], [7.068, 9.426, 5.9], [8.041, 10.284, 8.499], [0.317, 2.795, 8.398], [5.395, 8.372, 10.109], [10.617, 10.316, 12.723], [9.375, 7.399, 7.45], [2.1, 6.208, 6.999], [9.219, 7.242, 5.833], [4.06, 9.236, 6.159], [2.875, 1.327, 7.204], [8.057, 1.659, 11.975], [3.12, 4.274, 8.424], [8.546, 5.795, 5.508], [8.753, 4.905, 11.67], [6.344, 10.19, 12.128], [1.636, 7.568, 6.226], [7.299, 7.657, 11.688], [5.764, 4.244, 8.399], [7.698, 4.275, 10.465], [3.389, 2.622, 11.491], [8.265, 1.59, 6.335], [4.121, 8.266, 9.167], [0.535, 6.794, 10.53], [4.527, 2.774, 10.27], [7.801, 10.304, 10.044], [0.289, 7.352, 5.3], [3.415, 0.221, 6.16], [7.99, 5.4, 12.96], [2.837, 8.927, 9.882], [9.588, 9.929, 8.164], [5.216, 5.997, 11.468], [9.704, 3.628, 12.002], [9.13, 9.86, 12.275], [7.849, 1.303, 7.914], [10.303, 8.498, 8.213], [2.657, 5.803, 8.474], [1.438, 5.895, 9.519], [7.112, 9.356, 7.532], [8.732, 4.411, 6.326], [4.313, 8.902, 7.71], [8.168, 8.371, 5.298], [1.289, 1.931, 9.312], [1.135, 10.111, 11.448], [10.448, 8.067, 9.726], [4.19, 2.051, 7.85], [7.878, 3.098, 5.834], [4.973, 8.526, 16.264], [6.029, 1.239, 14.268], [9.807, 6.301, 16.234], [9.714, 8.483, 17.655], [1.204, 4.519, 22.516], [1.304, 9.921, 16.677], [4.706, 4.519, 22.516], [1.205, 9.768, 22.517], [9.957, 2.11, 20.507], [6.226, 9.95, 17.165], [5.716, 3.377, 18.147], [8.206, 9.767, 22.516], [9.938, 0.234, 17.585], [6.432, 3.107, 14.892], [6.551, 5.362, 17.763], [4.707, 9.768, 22.516], [3.133, 6.754, 18.265], [6.456, 10.085, 20.697], [6.454, 2.112, 20.507], [9.957, 10.084, 20.696], [8.588, 2.848, 14.32], [8.935, 7.974, 14.21], [2.456, 5.572, 15.233], [2.955, 8.617, 22.087], [4.702, 7.327, 22.454], [2.716, 4.843, 17.231], [9.957, 3.368, 22.089], [3.657, 6.966, 16.289], [4.706, 5.952, 20.986], [8.208, 4.518, 22.517], [8.208, 7.326, 22.457], [4.707, 2.078, 22.463], [9.9, 6.482, 18.215], [2.956, 4.837, 20.698], [8.024, 6.068, 18.848], [0.819, 9.668, 14.019], [9.957, 4.832, 20.694], [6.456, 3.367, 22.09], [9.957, 8.617, 22.088], [8.289, 0.663, 18.793], [1.206, 7.326, 22.46], [4.708, 0.706, 20.991], [2.95, 7.363, 20.503], [4.764, 5.824, 18.82], [1.207, 2.077, 22.462], [3.662, 8.755, 18.024], [9.718, 3.962, 16.055], [10.254, 8.224, 15.571], [2.958, 2.115, 20.508], [7.076, 1.825, 16.458], [2.809, 10.544, 18.203], [2.956, 3.369, 22.091], [1.065, 0.591, 18.911], [1.278, 6.354, 18.849], [3.849, 3.251, 17.401], [6.457, 4.835, 20.698], [6.457, 7.361, 20.505], [6.475, 1.375, 18.269], [4.627, 3.613, 15.678], [2.886, 1.576, 16.814], [3.636, 9.87, 15.125], [8.207, 0.702, 20.989], [1.206, 5.954, 20.987], [10.156, 2.062, 16.829], [6.313, 7.152, 16.928], [8.206, 2.076, 22.459], [1.208, 0.705, 20.99], [1.426, 7.196, 14.959], [8.208, 5.952, 20.987], [9.959, 7.36, 20.505], [6.456, 8.618, 22.086], [2.957, 10.089, 20.699], [2.543, 8.417, 14.098], [10.511, 1.414, 13.068], [6.083, 8.838, 14.572], [6.508, 2.926, 11.558], [10.298, 2.92, 18.818], [9.132, 10.164, 15.803], [7.356, 7.251, 13.599], [7.247, 8.411, 18.205], [5.684, 3.891, 13.05], [2.019, 0.491, 15.248], [9.924, 4.435, 17.92], [4.814, 10.355, 13.322], [0.949, 4.24, 15.105], [7.214, 10.518, 15.44], [4.561, 0.924, 18.8], [3.903, 5.819, 13.814]]}, "run_times": ["melt and quench of 2 cells with the learned potential PET-MAD, 64 runs (160 atoms): 2,253 to 5,041 s each on 4 vCPUs (AMD EPYC, Intel Xeon).", "r²SCAN relaxation, 128 runs (160 atoms): 98 to 742 s each on 16 vCPUs (AMD EPYC, Intel Xeon).", "HSE06 single point, 4 runs (160 atoms): 437 to 565 s each on 16 vCPUs (AMD EPYC)."]}